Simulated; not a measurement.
{"formula": "PbAlTeO6", "space_group": "P-31c", "property": "electric field gradients and quadrupole couplings", "method": {"name": "r²SCAN", "program": "dft", "known_error": "In our tests on 74 crystals, 83 quadrupole couplings of various elements lay typically 10% from the measured ones, and within 25% four times in five, though small ones can be far off."}, "notes": ["The gradients are for atoms at rest. Vzz is the tensor's principal value of largest size. A coupling is the size of eQVzz/h, for the isotope's tabulated quadrupole moment Q (Stone, IAEA, INDC(NDS)-0833, 2021).", "Spin–orbit coupling is left out, which can move the gradients at and beside Pb and Te. In our tests it moved some heavy elements' by next to nothing, and Bi's in Bi₂Se₃ by over half.", "We haven't compared a gradient at Pb with measurement, so the known error doesn't cover it."], "caution": "Some of these results are doubtful; see the notes after them.", "values": {"sites": {"Pb": {"Vzz_1e21_V_per_m2": -8.05, "asymmetry": 0.0}, "Al": {"Vzz_1e21_V_per_m2": 0.66, "asymmetry": 0.0, "Vzz_axis": "along c", "isotope": "27Al", "quadrupole_coupling_size_MHz": 2.33, "highest_NQR_line_MHz": 0.698}, "Te": {"Vzz_1e21_V_per_m2": 4.3, "asymmetry": 0.0}, "O": {"Vzz_1e21_V_per_m2": 10.6, "asymmetry": 0.92, "isotope": "17O", "quadrupole_coupling_size_MHz": 6.54, "highest_NQR_line_MHz": 1.75}}}, "structure": {"cell": {"a": 5.094, "c": 9.899}, "sites": [["Pb", "2b", 0, 0, 0], ["Al", "2c", "1/3", "2/3", 0.25], ["Te", "2d", "2/3", "1/3", 0.25], ["O", "12i", 0.0029, 0.3745, 0.1444]], "relaxed_in": "r²SCAN", "starting_structure": "a calculated one from the Alexandria database"}, "ground_state": {"method": "r²SCAN", "program": "dft", "energy_above_hull_meV_per_atom": 43, "magnetic_order": "none"}, "notes_on_the_results": {"notes": ["By Löwdin's projections, Al's p orbital along the axis of Vzz holds 0.42 electrons, and the two across it 0.43 each on average. These counts move charge from anions to cations, so they compare only between sites with like neighbours, and to about 0.03 electron. In our tests an imbalance of under 0.2 electron followed the gradient poorly.", "At Pb, Te and O, a coarser mesh of k-points may change the gradient by up to a quarter, or by 0.04 × 10²¹ V/m² where it is small.", "Where the asymmetry is near 1, Vzz's sign and axis say little.", "The remaining notes are on the crystal's structure and ground state.", "By the formula's charges, its Te has a partly filled s shell, so in the real crystal those ions may split into two valences and open a gap. In our tests BaBiO₃, SrBiO₃ and BiO₂ were metals with one Bi site, but had gaps in lower forms with two."]}, "run_times": {"this_property": ["r²SCAN single point with electric field gradients, 2 runs (18 atoms): 8 s (500 k-points) and 17 s (1,183 k-points) on 16 vCPUs (Intel Xeon).", "r²SCAN single point (18 atoms, 500 k-points): 13 s on 16 vCPUs (Intel Xeon).", "Together these used 10 vCPU-minutes."]}}